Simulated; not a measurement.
{"formula": "C6H4CuN2O10", "space_group": "C2/c", "property": "effective masses", "method": {"name": "r²SCAN+rVV10 without spin–orbit coupling or phonons, as the bare bands' conductivity masses, averaged over each edge's carriers at 300 K", "program": "The DFT code and BoltzTraP2 26.3.1"}, "notes": ["A carrier's mass is the harmonic mean over directions.", "The distance to the next band is the least at one k-point, among the states within 0.1 eV of the edge.", "A density-of-states mass is that of one band with both spins which would hold as many carriers.", "The moments are held in their order, which a real crystal may have lost at 300 K. Another order, even of nearly the same energy, can halve or double a heavy mass.", "Values are capped at 50 mₑ. A heavier mass is only rough, and the interpolation's noise can make it far too light.", "Coordinates of k are in the reciprocal axes of the conventional cell.", "The remaining notes are on the crystal's structure and ground state.", "Without a U, the gap in r²SCAN+rVV10 of a compound with moments on an open d shell can be several times too narrow.", "r²SCAN+rVV10 can choose the wrong magnetic order, or give one to a crystal that really has none."], "caution": "Some of these results are doubtful; see the notes after them.", "values": {"electron_mass_mₑ": 8.4, "electron_masses_by_direction_mₑ": {"at 27° from the normal to the ab plane": 3.5, "along b": 26, "at 5° from [10−1]": 30}, "electron_density_of_states_mass_mₑ": 8.3, "effective_density_of_conduction_states_at_300_K_per_cm3": 6e+20, "conduction_bottom_at": "zone-boundary point k = (1, 0, 0)", "distance_to_the_next_conduction_band_of_its_spin_eV": 0.0, "distance_to_the_conduction_bottom_of_the_other_spin_eV": 0.21, "hole_mass_mₑ": 5.3, "hole_masses_by_direction_mₑ": {"at 7° from the normal to the bc plane": 1.8, "along b": "over 50", "at 7° from c": "over 50"}, "hole_density_of_states_mass_mₑ": 7.4, "effective_density_of_valence_states_at_300_K_per_cm3": 5.1e+20, "valence_top_at": "Γ", "distance_to_the_next_valence_band_of_its_spin_eV": 0.02, "distance_to_the_valence_top_of_the_other_spin_eV": 0.57}, "structure": {"cell": {"a": 16.234, "b": 6.501, "c": 9.513, "beta": 118.61}, "sites": [["Cu", "4e", 0, -0.0076, 0.25], ["C", "8f", 0.1527, 0.228, 0.4634], ["C", "8f", 0.1882, 0.1489, 0.3499], ["C", "8f", 0.2165, 0.3217, 0.6076], ["O", "8f", 0.0571, 0.227, 0.9112], ["O", "8f", 0.0682, 0.196, 0.4219], ["O", "8f", 0.1077, 0.4631, 0.6695], ["O", "8f", 0.1294, 0.0592, 0.2279], ["O", "8f", 0.2401, 0.3559, 0.8624], ["N", "8f", 0.186, 0.3832, 0.7197], ["H", "8f", 0.0088, 0.3176, 0.9095], ["H", "8f", 0.0926, 0.1774, 0.0212]], "relaxed_in": "r²SCAN+rVV10", "starting_structure": "a measured one from the Crystallography Open Database"}, "ground_state": {"method": "r²SCAN+rVV10", "program": "dft", "energy_above_hull_meV_per_atom": 464, "magnetic_order": "ferromagnetic", "kind_of_order_is_decided_in_this_method": false}, "notes_on_the_results": {"notes": ["Holes, whose edge lies at Γ: 1.79 mₑ at 7° from the normal to the bc plane, 170 along b and 190 at 7° from c, with a harmonic mean of 5.27. Their density-of-states mass, that of one band with both spins which would hold as many carriers as all their valleys do, is 7.41 mₑ. At the edge's own wavevector, the next band of its spin lies 0.22 eV lower. Among the states within 0.1 eV of the edge, that vertical distance falls to about 0.02 eV. The other spin's edge lies about 0.57 eV lower.", "HSE06 puts the conduction bottom near k = (1, 0.2, 0), so the electrons' masses may differ from these.", "HSE06 puts the valence top in the other spin, so the holes' masses may differ from these.", "The gap of these bands, 1.13 eV, is well under HSE06's, 2.97, but HSE06 can overstate the gaps of such compounds, so either may be the nearer.", "The remaining notes are on the crystal's structure and ground state.", "Its volume ends 6% smaller than in the measured structure from which it began. The calculation leaves out thermal and zero-point expansion.", "The magnetic order is undecided, since the lowest states are too close to rank with confidence."], "on_the_method": {"known_error": "We have no test on magnets or on bands as narrow as its electrons' and holes', whose masses depend strongly on the functional, and whose real carriers often hop as small polarons."}}, "run_times": {"this_property": ["r²SCAN+rVV10 single point with band energies, 6 runs (46 atoms, 100 k-points, spin-polarised): from 27 s (bands at 1 k-point) to 1.8 min (bands at 320 k-points) on 16 vCPUs (AMD EPYC), summing to 7.5 min.", "BoltzTraP2, band interpolation and Boltzmann transport (46 atoms, 9 bands, 551 irreducible k-points): 5 s on 4 vCPUs (AMD EPYC).", "Together these used 2.0 vCPU-hours."]}}